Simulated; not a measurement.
{"material": "amorphous SiO₂/largely crystalline HfO₂ with an oxide layer of 50% Ba and 50% Nb", "family": "dipole layers between amorphous silica and largely crystalline hafnia", "design": {"dopant": "Ba", "codopant": "Nb", "share": 50}, "added_cations_1e14_per_cm2": {"Ba": 3.63, "Nb": 3.63}, "method": "Learned potentials made this structure. NEP89 quenched the two films, and PET-MAD relaxed them, and then, with every mass set to 25 u, melted the middle of the stack at 5000 K, held it at 3200 K for 4.5 ps, cooled it to 1400 K in 9 ps and then to 100 K, and relaxed it. r²SCAN at 500 eV (PAW, Γ point, dipole correction) then relaxed it for up to 12 steps, towards 0.12 eV/Å. Atoms tagged 0 stayed where the potentials put them, and those tagged 2 moved as one body. The undoped stacks' and crystalline oxides' values were calculated beforehand in the DFT code, with the same PAW files. A threshold shift is the vacuum step of a blank, which is the same stack with a layer of HfO₂, less this stack's.", "check_against_measurements": "This method missed its check: for six elements, differences between mean shifts were 0.32 V off, where 0.25 was allowed and predicting no change gives 0.44. That supports a large change's direction, and not its size. The other quantities are unchecked. No measured shift was compared for Ba. No measured shift was compared for Nb.", "limits": "There is no silicon channel, gate metal or fixed charge, and the layer was put at the interface by hand. The potentials have no explicit long-range electrostatics. PET-MAD's energies favour large dipoles more than r²SCAN's do, so it probably exaggerates differences between layers. The slab's free faces can set its gap. The melt's height is fixed by an assumed volume for each oxide, which the added thickness mostly repeats.", "note": "This is one small glass. Its step scatters from glass to glass by 0.6 to 1.2 V, depending on the layer, so only the mean of many is a prediction. A state's shares are as the DFT code divides it among the atoms, and another division would give other shares.", "zero_of_the_shifts": "The blank only adds HfO₂ to HfO₂, which should shift nothing, yet its vacuum step lies 0.26 ± 0.05 V from that of the stack with no layer, for an unknown cause. So the zero of these shifts is unsure by about that much, and those from the blank were mostly more negative than the measured ones.", "threshold_shift_of_all_cells_V": {"mean": -0.804, "standard_error": 0.074, "cells": 128, "mean_from_the_stack_with_no_layer": -0.539}, "r2SCAN": {"vacuum_step_hafnia_less_silica_eV": 0.065, "slab_gap_eV": 3.957, "highest_filled_state_shares": {"O": 0.95, "Si": 0.0, "Hf": 0.05, "Ba": 0.0, "Nb": 0.0}, "lowest_empty_state_shares": {"O": 0.38, "Si": 0.02, "Hf": 0.04, "Ba": 0.02, "Nb": 0.55}, "threshold_shift_V": -1.454, "largest_force_left_eV_per_angstrom": 0.073, "dopants": {"Ba": {"effective_coordination_number": 5.43, "oxygen_bond_angstrom": 2.699, "share_of_its_oxygens_on_Si": 0.16, "share_of_its_oxygens_on_Hf": 0.47}, "Nb": {"effective_coordination_number": 3.97, "oxygen_bond_angstrom": 1.877, "share_of_its_oxygens_on_Si": 0.06, "share_of_its_oxygens_on_Hf": 0.5}}, "Si_O_Si_bridges": 47, "oxygens_on_one_Si": 2, "O_O_bonds": 0}, "structure_from_the_learned_potentials": {"cell_angstrom": [10.5, 10.5, 30.0], "elements": "O O O Si O O Si Si O O O O O O Si O O Si Si O O O Si O O Si Si Si Si O O O Si Si O O O O O O O O O Si O Si O O O O O O Si Si Si O Si O Si O Si O O Si O Si Si O O O O O O O Hf O O O Hf O O O Hf O O O O Hf Hf Hf O Hf Hf Hf O Hf Hf O Hf O Hf Hf O O O Hf Hf O O O O O Hf O O O Hf O O O Hf Hf O Hf O Hf Hf O O O O O O O O O Hf O O O O O O O Ba Ba O O O Ba O O Ba O O O O Nb O O Nb O O Nb Nb O", "tags": "0010101110110011100001100000111101010111100011001100110001111111000011002121222112111212221121211121112122122111121222122221211111122211222212121111111111111111111111", "positions_angstrom": [[1.993, 1.491, 9.002], [4.124, 2.274, 7.605], [2.283, 8.876, 12.454], [9.264, 4.665, 6.081], [8.902, 9.293, 10.456], [5.684, 2.677, 5.574], [4.895, 8.955, 9.262], [3.953, 4.087, 11.2], [7.926, 1.134, 10.293], [8.797, 4.752, 7.636], [7.532, 8.674, 12.587], [1.025, 5.71, 9.785], [2.145, 7.383, 8.065], [10.11, 0.345, 8.758], [5.856, 6.112, 9.796], [10.22, 8.642, 12.678], [3.626, 3.292, 9.87], [0.971, 0.713, 7.995], [4.201, 2.12, 6.0], [4.209, 0.537, 5.637], [8.827, 8.846, 6.091], [3.885, 0.481, 12.154], [8.64, 10.481, 9.365], [0.707, 1.694, 6.712], [6.186, 9.282, 6.07], [2.077, 8.446, 6.833], [9.853, 7.606, 6.4], [4.667, 9.713, 6.458], [4.84, 1.599, 12.872], [4.92, 8.502, 12.381], [4.727, 3.118, 12.236], [6.641, 4.936, 9.005], [0.854, 7.152, 9.03], [9.067, 4.084, 11.48], [7.365, 2.613, 7.705], [4.436, 1.683, 14.419], [4.688, 10.034, 8.047], [5.177, 7.348, 8.905], [1.036, 6.5, 12.284], [0.858, 8.212, 10.269], [6.517, 3.012, 18.846], [10.065, 7.369, 8.027], [2.804, 2.816, 5.426], [7.881, 3.848, 8.622], [3.581, 9.123, 10.214], [7.834, 1.426, 11.906], [1.689, 9.894, 7.437], [1.978, 3.761, 7.703], [8.675, 5.477, 12.059], [6.681, 6.925, 10.943], [3.549, 8.567, 6.157], [7.71, 10.076, 8.094], [3.676, 9.411, 11.814], [1.182, 5.173, 11.323], [2.926, 2.761, 8.572], [8.186, 3.61, 5.408], [1.425, 3.113, 6.318], [6.123, 9.371, 10.275], [8.91, 9.358, 12.083], [8.284, 2.909, 12.335], [6.327, 8.373, 11.565], [6.371, 1.142, 12.539], [8.877, 0.387, 12.608], [1.003, 8.073, 11.869], [9.304, 6.249, 5.664], [7.235, 2.443, 6.082], [7.643, 9.903, 6.483], [7.726, 0.898, 5.792], [8.714, 3.617, 9.947], [2.597, 4.616, 11.845], [0.268, 4.088, 5.748], [0.856, 7.983, 5.849], [8.246, 4.841, 24.54], [9.362, 8.342, 20.865], [1.702, 3.088, 24.164], [0.093, 1.443, 17.057], [8.244, 1.341, 24.535], [0.23, 10.089, 22.778], [9.617, 8.338, 23.065], [1.529, 1.293, 20.701], [6.816, 1.374, 20.742], [0.228, 3.09, 22.776], [5.356, 8.463, 19.126], [4.692, 4.664, 17.031], [1.582, 4.828, 20.688], [2.953, 10.096, 22.58], [9.307, 4.854, 20.902], [1.702, 10.089, 24.166], [1.703, 6.587, 24.16], [6.953, 6.588, 24.168], [0.216, 3.448, 14.907], [2.74, 6.6, 20.442], [4.369, 8.341, 23.062], [2.661, 10.066, 20.491], [2.997, 8.341, 24.532], [7.93, 10.122, 20.474], [7.946, 6.666, 20.423], [3.993, 10.15, 18.968], [6.949, 3.088, 24.164], [9.332, 1.352, 20.922], [7.938, 3.137, 20.419], [0.14, 4.866, 19.22], [0.554, 1.34, 24.592], [6.405, 3.187, 15.389], [2.997, 4.838, 24.53], [9.616, 1.339, 23.064], [0.07, 1.311, 19.227], [5.805, 8.342, 24.592], [5.478, 3.088, 22.774], [4.073, 1.315, 20.958], [0.415, 4.774, 17.18], [6.888, 7.142, 18.44], [5.329, 1.325, 19.315], [2.955, 6.59, 22.576], [4.221, 6.52, 18.903], [5.481, 6.59, 22.778], [4.364, 1.338, 23.064], [0.556, 4.842, 24.59], [1.592, 8.343, 20.73], [8.204, 10.089, 22.581], [6.952, 10.089, 24.164], [9.614, 4.839, 23.065], [8.247, 8.339, 24.538], [2.622, 3.047, 20.495], [0.556, 8.336, 24.591], [5.19, 4.631, 19.127], [0.139, 8.33, 19.187], [3.992, 2.987, 19.027], [1.317, 10.046, 18.832], [1.292, 3.039, 18.881], [4.751, 8.372, 17.108], [8.203, 6.589, 22.582], [0.231, 6.588, 22.77], [5.804, 4.839, 24.589], [2.506, 7.097, 16.076], [4.093, 4.802, 20.879], [4.368, 4.839, 23.06], [5.803, 1.338, 24.591], [2.95, 3.084, 22.577], [2.995, 1.34, 24.54], [6.789, 4.99, 20.368], [8.2, 3.092, 22.58], [4.112, 8.324, 20.845], [5.483, 10.09, 22.772], [0.318, 6.196, 15.004], [7.94, 1.037, 16.581], [10.135, 8.183, 17.14], [9.249, 10.158, 18.95], [4.782, 5.388, 10.775], [6.906, 5.272, 13.829], [6.797, 8.35, 20.678], [0.194, 3.936, 11.565], [2.769, 10.002, 16.62], [9.281, 3.055, 18.957], [6.541, 10.172, 18.892], [8.34, 6.37, 15.73], [5.0, 6.498, 14.943], [0.912, 3.075, 16.497], [7.62, 9.086, 16.281], [5.168, 1.367, 17.126], [4.202, 6.653, 16.521], [9.286, 6.558, 18.919], [1.328, 6.627, 18.971], [8.298, 7.624, 17.049], [4.772, 2.814, 16.085], [2.745, 2.764, 16.157]]}, "structure_after_r2SCAN": {"cell_angstrom": [10.5, 10.5, 30.0], "elements": "O O O Si O O Si Si O O O O O O Si O O Si Si O O O Si O O Si Si Si Si O O O Si Si O O O O O O O O O Si O Si O O O O O O Si Si Si O Si O Si O Si O O Si O Si Si O O O O O O O Hf O O O Hf O O O Hf O O O O Hf Hf Hf O Hf Hf Hf O Hf Hf O Hf O Hf Hf O O O Hf Hf O O O O O Hf O O O Hf O O O Hf Hf O Hf O Hf Hf O O O O O O O O O Hf O O O O O O O Ba Ba O O O Ba O O Ba O O O O Nb O O Nb O O Nb Nb O", "tags": "0010101110110011100001100000111101010111100011001100110001111111000011002121222112111212221121211121112122122111121222122221211111122211222212121111111111111111111111", "positions_angstrom": [[1.993, 1.491, 9.002], [4.124, 2.274, 7.605], [2.27, 8.911, 12.408], [9.264, 4.665, 6.081], [8.894, 9.283, 10.442], [5.684, 2.677, 5.574], [4.914, 8.934, 9.245], [3.95, 4.102, 11.177], [7.929, 1.134, 10.272], [8.797, 4.752, 7.636], [7.516, 8.685, 12.582], [1.022, 5.705, 9.765], [2.145, 7.383, 8.065], [10.11, 0.345, 8.758], [5.862, 6.121, 9.781], [10.207, 8.637, 12.66], [3.633, 3.297, 9.854], [0.971, 0.713, 7.995], [4.201, 2.12, 6.0], [4.209, 0.537, 5.637], [8.827, 8.846, 6.091], [3.88, 0.502, 11.961], [8.642, 10.476, 9.363], [0.707, 1.694, 6.712], [6.186, 9.282, 6.07], [2.077, 8.446, 6.833], [9.853, 7.606, 6.4], [4.667, 9.713, 6.458], [4.808, 1.578, 12.776], [4.895, 8.537, 12.376], [4.752, 3.127, 12.182], [6.646, 4.932, 9.003], [0.854, 7.152, 9.03], [9.058, 4.083, 11.482], [7.365, 2.613, 7.705], [4.303, 1.59, 14.28], [4.688, 10.034, 8.047], [5.226, 7.346, 8.847], [1.046, 6.511, 12.25], [0.845, 8.22, 10.253], [6.373, 2.77, 18.652], [10.065, 7.369, 8.027], [2.804, 2.816, 5.426], [7.881, 3.848, 8.622], [3.577, 9.041, 10.164], [7.822, 1.412, 11.888], [1.689, 9.894, 7.437], [1.978, 3.761, 7.703], [8.648, 5.456, 12.096], [6.662, 6.921, 10.948], [3.549, 8.567, 6.157], [7.71, 10.076, 8.094], [3.663, 9.415, 11.745], [1.177, 5.176, 11.308], [2.926, 2.761, 8.572], [8.186, 3.61, 5.408], [1.425, 3.113, 6.318], [6.116, 9.359, 10.274], [8.896, 9.348, 12.069], [8.27, 2.892, 12.304], [6.305, 8.366, 11.577], [6.349, 1.126, 12.484], [8.866, 0.377, 12.589], [0.996, 8.082, 11.855], [9.304, 6.249, 5.664], [7.235, 2.443, 6.082], [7.643, 9.903, 6.483], [7.726, 0.898, 5.792], [8.719, 3.624, 9.939], [2.589, 4.608, 11.821], [0.268, 4.088, 5.748], [0.856, 7.983, 5.849], [8.08, 4.574, 24.341], [9.199, 8.077, 20.652], [1.536, 2.821, 23.965], [-0.069, 1.183, 16.839], [8.078, 1.075, 24.337], [0.064, 9.822, 22.58], [9.451, 8.071, 22.866], [1.377, 1.029, 20.493], [6.667, 1.105, 20.547], [0.062, 2.823, 22.578], [5.19, 8.188, 18.954], [4.579, 4.443, 16.854], [1.424, 4.547, 20.49], [2.787, 9.829, 22.382], [9.154, 4.587, 20.705], [1.536, 9.822, 23.968], [1.537, 6.321, 23.961], [6.787, 6.322, 23.969], [0.298, 3.212, 14.664], [2.551, 6.33, 20.249], [4.202, 8.074, 22.864], [2.496, 9.8, 20.297], [2.831, 8.074, 24.334], [7.785, 9.846, 20.279], [7.772, 6.369, 20.264], [3.849, 9.89, 18.796], [6.783, 2.821, 23.966], [9.181, 1.072, 20.717], [7.787, 2.863, 20.23], [-0.017, 4.578, 19.031], [0.388, 1.073, 24.394], [6.321, 2.887, 15.302], [2.831, 4.571, 24.332], [9.45, 1.072, 22.866], [-0.075, 1.049, 19.029], [5.639, 8.076, 24.394], [5.312, 2.821, 22.576], [3.912, 1.067, 20.756], [0.239, 4.476, 16.987], [6.619, 6.685, 18.3], [5.187, 1.071, 19.139], [2.789, 6.324, 22.378], [3.99, 6.267, 18.694], [5.315, 6.324, 22.579], [4.198, 1.071, 22.866], [0.39, 4.575, 24.391], [1.421, 8.082, 20.519], [8.038, 9.822, 22.383], [6.786, 9.822, 23.966], [9.448, 4.572, 22.866], [8.081, 8.072, 24.339], [2.492, 2.783, 20.286], [0.39, 8.069, 24.392], [5.074, 4.428, 18.965], [-0.028, 8.07, 18.975], [3.878, 2.758, 18.816], [1.163, 9.776, 18.618], [1.158, 2.766, 18.679], [4.6, 8.13, 16.932], [8.037, 6.322, 22.383], [0.065, 6.322, 22.572], [5.638, 4.572, 24.391], [2.34, 6.879, 15.91], [3.936, 4.555, 20.679], [4.202, 4.572, 22.862], [5.636, 1.072, 24.392], [2.784, 2.818, 22.379], [2.829, 1.074, 24.342], [6.629, 4.69, 20.266], [8.034, 2.826, 22.382], [3.946, 8.054, 20.65], [5.317, 9.823, 22.573], [0.158, 5.94, 14.892], [7.766, 0.569, 16.475], [9.911, 7.835, 16.948], [9.09, 9.899, 18.734], [4.753, 5.409, 10.724], [6.733, 4.995, 13.76], [6.641, 8.07, 20.469], [0.185, 3.945, 11.546], [2.714, 9.881, 16.437], [9.14, 2.786, 18.776], [6.391, 9.891, 18.712], [8.179, 5.912, 15.629], [4.806, 6.247, 14.752], [0.81, 2.791, 16.31], [7.361, 8.61, 16.16], [5.047, 1.046, 16.961], [4.028, 6.43, 16.352], [9.078, 6.273, 18.73], [1.129, 6.35, 18.785], [8.096, 7.177, 16.933], [4.689, 2.586, 16.028], [2.654, 2.397, 16.118]]}, "run_times": ["melt and quench of 2 cells with the learned potential PET-MAD, 64 runs (166 atoms): 2,887 to 5,037 s each on 4 vCPUs (AMD EPYC, Intel Xeon).", "r²SCAN relaxation, 128 runs (166 atoms): 111 to 1,310 s each on 16 vCPUs (AMD EPYC, Intel Xeon).", "HSE06 single point, 4 runs (166 atoms): 377 to 458 s each on 16 vCPUs (AMD EPYC)."]}